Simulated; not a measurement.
{"material": "SnSe₂ on HfS₃", "family": "stacked monolayers of unlike semiconductors", "design": {"first": "HfS3", "second": "SnSe2"}, "what": "The band offsets of one monolayer on another. The barrier for an electron is the second sheet's conduction edge less the first's, and for a hole the first's valence edge less the second's. Where a sheet's two faces are of different elements, the one named last faces the other sheet. A polar sheet's free structure may be given either way up. No sheet's stability was tested. Structures are Cartesian, in Å.", "method": "Each free sheet is relaxed in r²SCAN+rVV10 within its structure type, after a rough relaxation in PBEsol. Its band edges against the vacuum are HSE06's, with r²SCAN's shift by spin–orbit coupling. A slightly strained common cell, relaxed in r²SCAN+rVV10, adds the dipole that joining makes. It stands for a twisted or incommensurate stack, on which the spacing and binding depend. The sheets' mixing of states and screening of each other are left out, as are excitons, and an alloy is one ordered cell. All is in VASP, without spin polarisation.", "check_against_measurements": {"summary": "No barrier for electrons was scored against a measurement in this family. Five between dichalcogenides of Mo, W or Pt were missed by 0.07 eV on average (Baranowski 2017, Li 2021, Catanzaro 2023, Zhao 2024, Zhang 2025). The one that was found for another sheet, from MoS₂ into BN, is converted from two measurements for holes that disagree (Xing 2020, Huberich 2026), and the calculation is 1.3 eV under their mean. The barrier for holes failed its check, mostly through doubtful measurements that it missed by up to 2.8 eV, as from WSe₂ into SnS₂ (Zribi 2019). It was 0.4 to 0.5 eV too small into BN from three dichalcogenides (Ulstrup 2019, Sushko 2020, Magorrian 2022), and 0.4 too large from MoSe₂ into PbI₂ (Xiao 2020). From WS₂ into GaS it is 0.97 eV, against 0.58 for stoichiometric GaS and 0.92 for a sulphur-poor film (Lu 2021). The least change below is a guess from those misses. No binding energy was checked.", "properties": {"barrier for electrons": {"bar": "unchecked", "least_change_taken_as_resolved": "0.6 eV"}}, "failed": {"barrier for holes": "an error in a change of 1.12 eV, against a bar of 0.35 and 1.07 for predicting no change, mostly through three doubtful measurements among nine"}}, "caution": "Some of these results are doubtful; see the notes after them.", "first": {"name": "HfS3", "formula": "HfS3", "structure_type": "chains of trigonal prisms, like ZrSe₃", "edges_against_the_facing_vacuum_eV": {"r2SCAN": {"valence": -6.212, "conduction": -4.74}, "HSE06": {"valence": -6.55, "conduction": -4.603}, "HSE06_with_spin_orbit_shift": {"valence": -6.542, "conduction": -4.604}}, "edges_in_this_cell's_zone": ["0.25 Å⁻¹ from Γ", "Γ"], "gap_eV": 1.937, "least_direct_gap_eV": 1.941, "vacuum_rise_from_far_to_facing_side_eV": 0.0, "before_relaxing": {"symbols": ["Hf", "Hf", "S", "S", "S", "S", "S", "S"], "cell": [[3.627681, 0.0, 0.0], [0.0, 5.182528, 0.0], [0.0, 0.0, 19.890601]], "positions": [[2.720761, 0.718521, 11.319666], [0.90692, 3.279243, 8.570935], [0.90692, 4.841576, 12.849191], [0.90692, 0.702165, 9.474437], [2.720761, 3.295599, 10.416165], [0.90692, 1.742153, 12.890601], [2.720761, 2.255611, 7.0], [2.720761, 4.338716, 7.041411]]}, "relaxed": {"symbols": ["Hf", "Hf", "S", "S", "S", "S", "S", "S"], "cell": [[3.589597, 0.0, 0.0], [0.0, 5.108571, 0.0], [0.0, 0.0, 19.871308]], "positions": [[2.692198, 0.693097, 11.312253], [0.897399, 3.247617, 8.559054], [0.897399, 4.76112, 12.862485], [0.897399, 0.693672, 9.459936], [2.692198, 3.247043, 10.411372], [0.897399, 1.72512, 12.871308], [2.692198, 2.215595, 7.0], [2.692198, 4.288166, 7.008822]]}}, "second": {"name": "SnSe2", "formula": "SnSe2", "structure_type": "octahedra, like CdI₂", "edges_against_the_facing_vacuum_eV": {"r2SCAN": {"valence": -6.34, "conduction": -5.214}, "HSE06": {"valence": -6.574, "conduction": -5.08}, "HSE06_with_spin_orbit_shift": {"valence": -6.52, "conduction": -5.068}}, "edges_in_this_cell's_zone": ["Γ", "M"], "gap_eV": 1.452, "least_direct_gap_eV": 1.83, "vacuum_rise_from_far_to_facing_side_eV": -0.0, "before_relaxing": {"symbols": ["Se", "Sn", "Se"], "cell": [[3.7037, 0.0, 0.0], [-1.85185, 3.207498, 0.0], [0.0, 0.0, 16.922763]], "positions": [[-0.0, 2.138332, 7.0], [0.0, 0.0, 8.461381], [1.85185, 1.069166, 9.922763]]}, "relaxed": {"symbols": ["Se", "Sn", "Se"], "cell": [[3.819432, 0.0, 0.0], [-1.909716, 3.307725, 0.0], [0.0, 0.0, 17.158352]], "positions": [[-0.0, 2.20515, 7.0], [-0.0, 0.0, 8.579176], [1.909716, 1.102575, 10.158352]]}}, "alignment": "type I, with both carriers lowest in SnSe₂", "barriers_from_first_into_second_eV": {"electron": -0.379, "hole": -0.106}, "stack": {"principal_strains": [[0.0017, -0.0275], [0.03, -0.0017]], "spacing_A": 3.382, "rigid_binding_meV_per_A2": 14.82, "rise_of_second_sheet_by_the_dipole_eV": 0.084, "before_relaxing": {"symbols": ["Hf", "Hf", "S", "S", "S", "S", "S", "S", "Hf", "Hf", "S", "S", "S", "S", "S", "S", "Hf", "Hf", "S", "S", "S", "S", "S", "S", "Hf", "Hf", "S", "S", "S", "S", "S", "S", "Hf", "Hf", "S", "S", "S", "S", "S", "S", "Hf", "Hf", "S", "S", "S", "S", "S", "S", "Hf", "Hf", "S", "S", "S", "S", "S", "S", "Hf", "Hf", "S", "S", "S", "S", "S", "S", "Se", "Sn", "Se", "Se", "Sn", "Se", "Se", "Sn", "Se", "Se", "Sn", "Se", "Se", "Sn", "Se", "Se", "Sn", "Se", "Se", "Sn", "Se", "Se", "Sn", "Se", "Se", "Sn", "Se", "Se", "Sn", "Se", "Se", "Sn", "Se"], "cell": [[10.161359, 0.0, 0.0], [0.35891, 14.063258, 0.0], [0.0, 0.0, 26.36866]], "positions": [[0.8912, 7.910582, 11.312253], [3.476636, 9.66849, 8.559054], [4.981876, 9.66849, 12.862485], [0.936635, 9.66849, 9.459936], [3.431202, 7.910582, 10.411372], [1.962452, 9.66849, 12.871308], [2.405385, 7.910582, 7.0], [4.46664, 7.910582, 7.008822], [5.971879, 7.910582, 11.312253], [8.557316, 9.66849, 8.559054], [10.062555, 9.66849, 12.862485], [6.017315, 9.66849, 9.459936], [8.511881, 7.910582, 10.411372], [7.043131, 9.66849, 12.871308], [7.486064, 7.910582, 7.0], [9.54732, 7.910582, 7.008822], [0.801472, 4.394768, 11.312253], [3.386909, 6.152676, 8.559054], [4.892148, 6.152676, 12.862485], [0.846908, 6.152676, 9.459936], [3.341474, 4.394768, 10.411372], [1.872724, 6.152676, 12.871308], [2.315658, 4.394768, 7.0], [4.376913, 4.394768, 7.008822], [5.882151, 4.394768, 11.312253], [8.467588, 6.152676, 8.559054], [9.972828, 6.152676, 12.862485], [5.927587, 6.152676, 9.459936], [8.422153, 4.394768, 10.411372], [6.953404, 6.152676, 12.871308], [7.396337, 4.394768, 7.0], [9.457592, 4.394768, 7.008822], [0.711745, 0.878953, 11.312253], [3.297181, 2.636861, 8.559054], [4.802421, 2.636861, 12.862485], [0.75718, 2.636861, 9.459936], [3.251747, 0.878953, 10.411372], [1.782997, 2.636861, 12.871308], [2.22593, 0.878953, 7.0], [4.287185, 0.878953, 7.008822], [5.792424, 0.878953, 11.312253], [8.377861, 2.636861, 8.559054], [9.8831, 2.636861, 12.862485], [5.83786, 2.636861, 9.459936], [8.332426, 0.878953, 10.411372], [6.863676, 2.636861, 12.871308], [7.306609, 0.878953, 7.0], [9.367865, 0.878953, 7.008822], [0.980927, 11.426397, 11.312253], [3.566364, 13.184305, 8.559054], [5.071603, 13.184305, 12.862485], [1.026363, 13.184305, 9.459936], [3.520929, 11.426397, 10.411372], [2.052179, 13.184305, 12.871308], [2.495113, 11.426397, 7.0], [4.556368, 11.426397, 7.008822], [6.061606, 11.426397, 11.312253], [8.647043, 13.184305, 8.559054], [10.152283, 13.184305, 12.862485], [6.107042, 13.184305, 9.459936], [8.601608, 11.426397, 10.411372], [7.132859, 13.184305, 12.871308], [7.575792, 11.426397, 7.0], [9.637047, 11.426397, 7.008822], [7.323512, 9.545505, 19.36866], [7.993733, 11.676302, 17.789484], [5.827417, 11.250143, 16.210308], [8.149388, 5.710071, 19.36866], [8.819608, 7.840868, 17.789484], [6.653292, 7.414709, 16.210308], [8.975263, 1.874637, 19.36866], [9.645483, 4.005434, 17.789484], [7.479167, 3.579275, 16.210308], [3.661101, 10.823983, 19.36866], [4.331321, 12.95478, 17.789484], [2.165006, 12.528621, 16.210308], [4.486976, 6.988549, 19.36866], [5.157197, 9.119346, 17.789484], [2.990881, 8.693187, 16.210308], [5.312852, 3.153115, 19.36866], [5.983072, 5.283912, 17.789484], [3.816756, 4.857753, 16.210308], [6.497637, 13.380939, 19.36866], [6.808947, 1.448478, 17.789484], [4.642632, 1.022319, 16.210308], [0.824565, 8.267027, 19.36866], [1.494785, 10.397824, 17.789484], [9.489828, 9.971665, 16.210308], [1.65044, 4.431593, 19.36866], [2.320661, 6.56239, 17.789484], [10.315703, 6.136231, 16.210308], [2.476316, 0.596159, 19.36866], [3.146536, 2.726956, 17.789484], [0.98022, 2.300797, 16.210308], [10.160048, 12.102461, 19.36866], [0.31, 0.17, 17.789484], [8.663953, 13.807099, 16.210308]]}, "relaxed": {"symbols": ["Hf", "Hf", "S", "S", "S", "S", "S", "S", "Hf", "Hf", "S", "S", "S", "S", "S", "S", "Hf", "Hf", "S", "S", "S", "S", "S", "S", "Hf", "Hf", "S", "S", "S", "S", "S", "S", "Hf", "Hf", "S", "S", "S", "S", "S", "S", "Hf", "Hf", "S", "S", "S", "S", "S", "S", "Hf", "Hf", "S", "S", "S", "S", "S", "S", "Hf", "Hf", "S", "S", "S", "S", "S", "S", "Se", "Sn", "Se", "Se", "Sn", "Se", "Se", "Sn", "Se", "Se", "Sn", "Se", "Se", "Sn", "Se", "Se", "Sn", "Se", "Se", "Sn", "Se", "Se", "Sn", "Se", "Se", "Sn", "Se", "Se", "Sn", "Se", "Se", "Sn", "Se"], "cell": [[10.161359, 0.0, 0.0], [0.35891, 14.063258, 0.0], [0.0, 0.0, 26.43337]], "positions": [[0.902668, 7.91073, 11.340477], [3.475725, 9.669768, 8.576998], [4.980129, 9.68387, 12.932564], [0.937179, 9.671531, 9.47187], [3.435669, 7.91057, 10.45208], [1.96469, 9.663047, 12.930108], [2.39691, 7.931342, 7.000307], [4.469405, 7.893872, 7.004432], [5.976969, 7.909289, 11.355838], [8.555447, 9.669703, 8.577551], [10.054345, 9.679258, 12.884631], [6.016252, 9.670068, 9.483527], [8.513654, 7.910993, 10.448987], [7.052243, 9.648374, 12.942696], [7.476505, 7.931257, 7.000955], [9.548841, 7.89365, 7.004298], [0.804254, 4.395707, 11.344832], [3.385918, 6.154046, 8.576397], [4.894821, 6.180385, 12.931538], [0.848099, 6.154222, 9.472029], [3.342437, 4.396173, 10.45142], [1.86949, 6.13557, 12.9461], [2.306987, 4.41556, 7.0], [4.379481, 4.377966, 7.004445], [5.880573, 4.392837, 11.350738], [8.465678, 6.153599, 8.577285], [9.960751, 6.174396, 12.88309], [5.925722, 6.154806, 9.481292], [8.422658, 4.393571, 10.449545], [6.966188, 6.119337, 12.923853], [7.386805, 4.415385, 7.000892], [9.45917, 4.377786, 7.003935], [0.704955, 0.882289, 11.345419], [3.296082, 2.638324, 8.576867], [4.802768, 2.663753, 12.932583], [0.754757, 2.639901, 9.473753], [3.250737, 0.880107, 10.449524], [1.797397, 2.619781, 12.909682], [2.217281, 0.899644, 7.000475], [4.289683, 0.862073, 7.004638], [5.785145, 0.875629, 11.351686], [8.376056, 2.637638, 8.576825], [9.887196, 2.657829, 12.933043], [5.835341, 2.637604, 9.479765], [8.33067, 0.878163, 10.451625], [6.874473, 2.600028, 12.910647], [7.297071, 0.899442, 7.000803], [9.369503, 0.862013, 7.003834], [0.982681, 11.428909, 11.341244], [3.565291, 13.185598, 8.577556], [5.067386, 13.198412, 12.933834], [1.023231, 13.188709, 9.473144], [3.523295, 11.425778, 10.450396], [2.073201, 13.17813, 12.890615], [2.486624, 11.447145, 7.00062], [4.559042, 11.409641, 7.004627], [6.061355, 11.423804, 11.357064], [8.645333, 13.185323, 8.576864], [10.163024, 13.193583, 12.937488], [6.10525, 13.184034, 9.482], [8.601191, 11.427715, 10.450975], [7.139186, 13.161147, 12.930652], [7.566231, 11.446862, 7.000873], [9.638636, 11.40939, 7.004169], [7.320764, 9.543547, 19.427021], [7.991621, 11.676543, 17.866243], [5.830179, 11.254134, 16.294214], [8.148091, 5.713142, 19.426752], [8.817156, 7.842784, 17.871566], [6.647331, 7.425105, 16.298263], [8.970493, 1.874933, 19.43337], [9.643919, 4.002642, 17.875043], [7.480143, 3.59502, 16.302455], [3.66942, 10.818914, 19.423222], [4.336247, 12.95415, 17.860462], [2.15956, 12.511886, 16.31139], [4.491512, 6.980519, 19.426604], [5.155622, 9.117197, 17.859463], [2.993628, 8.680093, 16.296975], [5.317943, 3.148913, 19.422705], [5.980212, 5.284311, 17.860029], [3.812509, 4.845775, 16.291727], [6.499198, 13.378117, 19.426206], [6.811173, 1.446551, 17.861171], [4.642366, 1.016247, 16.293619], [0.827954, 8.269405, 19.428771], [1.495627, 10.394345, 17.86876], [9.482458, 9.977137, 16.31289], [1.653312, 4.427942, 19.427695], [2.326465, 6.560336, 17.866143], [10.319545, 6.137481, 16.321145], [2.480408, 0.593616, 19.421665], [3.151591, 2.727752, 17.861023], [0.976034, 2.292854, 16.317806], [10.157164, 12.103667, 19.432167], [0.303068, 0.166012, 17.873151], [8.662512, 13.818251, 16.301531]]}}, "notes_on_the_results": {"warnings": ["One barrier is too near zero for this method to settle the type of alignment."]}, "run_times": ["r²SCAN+rVV10 relaxation of a free sheet in VASP, on 9×6 k-points (8 atoms): 1,474 s on 16 vCPUs (AMD EPYC).", "r²SCAN and HSE06 bands of a free sheet in VASP, on 14×10 k-points (8 atoms): 429 s on 60 vCPUs (Intel Xeon).", "r²SCAN bands of a free sheet with spin–orbit coupling in VASP, on 14×10 k-points (8 atoms): 334 s on 60 vCPUs (AMD EPYC).", "r²SCAN+rVV10 relaxation of a free sheet in VASP, on 8×8 k-points (3 atoms): 211 s on 16 vCPUs (AMD EPYC).", "r²SCAN and HSE06 bands of a free sheet in VASP, on 12×12 k-points (3 atoms): 139 s on 16 vCPUs (Intel Xeon).", "r²SCAN bands of a free sheet with spin–orbit coupling in VASP, on 24×24 k-points (3 atoms): 206 s on 16 vCPUs (AMD EPYC).", "r²SCAN+rVV10 search for the stack's spacing in VASP, on 2×2 k-points (97 atoms): 1,658 s on 60 vCPUs (Intel Xeon).", "r²SCAN+rVV10 relaxation of the stack in VASP, on 2×2 k-points (97 atoms): 2,007 s on 60 vCPUs (Intel Xeon).", "r²SCAN+rVV10 energy and dipole of the stack in VASP, on 2×2 k-points (97 atoms): 1,724 s on 60 vCPUs (AMD EPYC).", "r²SCAN+rVV10 energy and dipole of the stack's lower sheet in VASP, on 2×2 k-points (64 atoms): 501 s on 60 vCPUs (Intel Xeon).", "r²SCAN+rVV10 energy and dipole of the stack's upper sheet in VASP, on 2×2 k-points (33 atoms): 253 s on 60 vCPUs (Intel Xeon)."]}